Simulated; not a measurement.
{"formula": "CdSbS2Cl", "space_group": "Pnma", "property": "point defect", "of": {"defect": "Sn on Sb's site"}, "method": {"name": "r²SCAN supercell at one k-point, searched from several starting structures in PBEsol, corrected for its size, and set against HSE06's band edges", "program": "VASP 6.6.1, with our DFT code for the band edges and the permittivity, and pydefect 0.10.1 for the correction"}, "notes": ["Charges from +1 to −1 were calculated, in a supercell of 60 atoms whose images lie 9.7 Å apart. There, at one mean-value k-point, away from Γ, VASP relaxed nine defect structures with PBEsol, and then, with r²SCAN, the best at each charge that the defect held. A relaxation stops, often at its first step in the second functional, once it is predicted to gain under 4 meV more in the first or 8 meV in the second, and that gain is counted. One that runs out of steps may have up to 50 meV left. The size correction (after Kumagai and Oba) uses a static permittivity of 14 to 63 by axis.", "The remaining notes are on the crystal's structure and ground state.", "The gap in r²SCAN is typically 20 to 30% too narrow, by our tests."], "caution": "Some of these results are doubtful; see the notes after them.", "structure": {"cell": {"a": 9.689, "b": 3.923, "c": 12.589}, "sites": [["Cd", "4c", -0.0029, 0.25, 0.2321], ["Sb", "4c", 0.316, 0.25, 0.9654], ["S", "4c", 0.0516, 0.25, 0.6104], ["S", "4c", 0.2392, 0.25, 0.3324], ["Cl", "4c", 0.431, 0.25, 0.6084]], "relaxed_in": "r²SCAN", "starting_structure": "a measured one from the Crystallography Open Database"}, "values": {"host_band_gap_eV": 2.41, "stable_charges": [1, -1], "further_charges_may_be_stable": true, "transition_levels": [{"charges": "+1/-1", "above_valence_band_eV": 0.89, "below_conduction_band_eV": 1.52}], "formation_energy_with_fermi_level_at_valence_band_top_eV": {"+1": -0.23, "-1": 1.56}, "formation_energy_with_fermi_level_in_mid_gap_eV": 0.35, "growth_for_these_energies": {"favours_the_defect": "most", "chemical_potentials_from_elements_at_0_K_eV": {"Sn": -0.48, "Sb": -0.05}, "in_equilibrium_with": ["solid CdS from the Materials Project", "solid SnS₂ from the Materials Project", "solid CdSnSCl₂ from OQMD"]}}, "ground_state": {"method": "r²SCAN", "program": "our DFT code", "energy_above_hull_meV_per_atom": 0, "magnetic_order": "none"}, "notes_on_the_results": {"notes": ["Aligned by the mean electrostatic potential, HSE06's valence-band top lies 0.32 eV below r²SCAN's, and its conduction-band bottom 0.15 eV above r²SCAN's, whose gap is 1.94 eV with the supercell's settings. These values leave out spin–orbit coupling, which narrows the ground state's gap by 0.06 eV. Unless it is said below, a deep level stays put while those edges move, so its depth changes by that edge's shift.", "The level (+1/−1) takes more than one electron at once, but there the charge 0 lies 0.03 eV higher with its hole self-trapped (and its self-interaction taken out), so near that a negative U isn't shown.", "At a charge of −1, it has 5 S at 2.67 to 3.04 Å, where Sb had 5 S at 2.47 to 2.97 Å. At a charge of +1, it has 5 S at 2.40 to 2.60 Å, where Sb had 5 S at 2.47 to 2.97 Å, and lies 0.5 Å off the site.", "The following capture's numbers are only for information, and aren't settled, since one of its two states is never stable. At a charge of 0 the defect can capture an electron from the conduction-band bottom, which frees 1.55 eV. The atoms then move, by 4.6 amu^½ Å in mass-weighted distance, and give 0.62 eV to phonons, so the emission peaks at 0.93 eV. Of that relaxation, 0.18 eV is the correction for the cell's size, mostly for the ions' polarisation beyond it. The motion and its forces are only those within the cell. By the forces that set off that motion, the phonons' mean energy is 26 meV, and so the Huang–Rhys factor is 24. That makes the band 0.30 eV wide at half its height in the cold, and 0.44 eV at 300 K. The two states' parabolas cross 0.34 eV up, which is the classical barrier to capture without light. Any error in HSE06's gap passes into these energies. This capture is at the level (0/−1), 0.86 eV above the valence-band top and 1.55 eV below the conduction-band bottom. That isn't among the levels above, since the state at a charge of 0 misses being stable by 0.03 eV where it comes nearest. In that state the hole traps itself. 40% of its orbital is on one Sn, with 36% in all on four S nearby. The Sn's 5 bonds to S, of 2.67 to 3.04 Å, shorten by between 0.12 and 0.18 Å. The Sn moves 0.31 Å relative to those neighbours.", "With the Fermi level at the valence-band top, the formation energy is 0.70 eV at a charge of 0. By these runs that charge is never stable.", "Cl₂ is taken as no richer than at 1000 K and 1 bar, and all else is at 0 K. With the Fermi level less than 0.23 eV above the valence-band top, or less than 0.85 eV below the conduction-band bottom, its energy is below zero, so it would form until it had pushed the Fermi level back.", "Only the nearest neighbours are listed, so longer bonds may be left out. HSE06 often makes so wide a gap too narrow, by a few tenths of an eV or, in the widest, by over 2 eV, so levels may lie further from one edge or both than is given, and one just inside the true gap may be missed. The edges' error also passes into the formation energies of charged states, and of those with a shallow or localised carrier."], "on_the_method": {"known_error": "Twenty donors' levels were 0.15 eV from measured ones on average, but the seven deeper than 0.1 eV were 0.4 off and the worst 1.4; formation energies were 0.5 eV off for Schottky and Frenkel pairs, nearly all in halides, and a like calculation of neutral oxygen vacancies was 0.8 eV off."}}, "run_times": {"this_property": ["Our DFT code, r²SCAN single point, 2 runs (20 atoms): 15 s (20 k-points) and 27 s (84 k-points) on 4 vCPUs (AMD EPYC).", "Our DFT code, HSE06 single point with band energies (20 atoms, 24 k-points, bands at 3 k-points): 2.1 min on 32 vCPUs (AMD EPYC).", "Our DFT code, r²SCAN single point with band energies (20 atoms, 48 k-points, bands at 4 k-points): 20 s on 4 vCPUs (AMD EPYC).", "Our DFT code, r²SCAN DFPT Γ-point phonons, permittivity and Born charges with their ground state (20 atoms, 40 k-points, further k-points of its own for the field's response): 2.2 min on 16 vCPUs (AMD EPYC).", "pydefect, finite-size charge corrections, 15 runs: 2 to 4 s each on 4 vCPUs (AMD EPYC), summing to 40 s.", "Its runs, timed or not, include those on the perfect crystal, and any on an element, but not those behind its hull of competing phases."]}}